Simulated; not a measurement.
{"formula": "LiAg3Cl6", "space_group": "Cmmm", "property": "plasma frequency and Fermi velocity", "method": {"name": "r²SCAN", "program": "The DFT code and BoltzTraP2 26.3.1", "known_error": "In our tests on 28 metals, its plasma frequencies missed the measured ones by 13% in the median and were mostly too high, most of all in the magnets Fe and FeSn, at 1.7 and 2.6 times the measured."}, "notes": ["BoltzTraP2 interpolated the bands from 390 irreducible k-points. The sums over the Fermi surface are at 300 K, without spin–orbit coupling. The plasma frequency is Drude's, unscreened. All electrons are taken to have one mean free path λ, which isn't calculated. Correlations that make electrons heavier are left out."], "caution": "Some of these results are doubtful; see the notes after them.", "values": {"plasma_frequency_eV": 0.77, "rms_fermi_velocity_1e5_m_per_s": 1.53, "resistivity_times_mean_free_path_1e-16_ohm_m2": 142, "lowest_plasma_frequency_eV": 0.63, "highest_plasma_frequency_eV": 0.97, "resistivity_times_mean_free_path_along_best_axis_1e-16_ohm_m2": 87.7, "resistivity_times_mean_free_path_along_worst_axis_1e-16_ohm_m2": 261}, "structure": {"cell": {"a": 9.329, "b": 13.047, "c": 3.953}, "sites": [["Li", "2a", 0, 0, 0], ["Ag", "2b", 0.5, 0, 0], ["Ag", "4f", 0.25, 0.25, 0.5], ["Cl", "4j", 0, 0.1433, 0.5], ["Cl", "8p", 0.1837, 0.3741, 0]], "relaxed_in": "r²SCAN", "starting_structure": "a calculated one from the Alexandria database"}, "ground_state": {"method": "r²SCAN", "program": "dft", "energy_above_hull_meV_per_atom": 71, "magnetic_order": "none"}, "notes_on_the_results": {"notes": ["The plasma frequency is 0.97 eV along a, 0.66 along b and 0.63 along c, with a root mean square of 0.77. On their own k-mesh, these sums have 0.23 states per eV and atom at the Fermi level.", "The resistivity times λ is 87.7 × 10⁻¹⁶ Ω m² along a, 169 along c and 261 along b, with a harmonic mean of 142.", "In this method it has few carriers, whose number rests on a slight overlap of the bands, so these figures are only rough.", "The remaining notes are on the crystal's structure and ground state.", "By the formula's charges, there are holes on its Ag or its anions, which r²SCAN may spread too far. So the real crystal may have moments or a gap, as most other salts with such holes do in our calculations."]}, "run_times": {"this_property": ["r²SCAN single point with band energies, 5 runs (10 atoms, 168 k-points): from 4 s (bands at 63 k-points) to 10 s (bands at 320 k-points) on 16 vCPUs (AMD EPYC), summing to 33 s.", "BoltzTraP2, band interpolation and Boltzmann transport, 3 runs (10 atoms): from 2 s (5 bands, 63 irreducible k-points) to 4 s (4 bands, 390 irreducible k-points) on 4 vCPUs (AMD EPYC), summing to 8 s.", "Together these used 9.3 vCPU-minutes."]}}